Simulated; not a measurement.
{"material": "amorphous SrTiO₃ on GaN", "family": "amorphous insulators on GaN and silicon carbide", "design": {"channel": "GaN", "host": "Ti", "guest": "Sr", "share": 0.5, "nitrogen": 0}, "what": "one periodic stack of amorphous SrTiO₃ and GaN(0001), with two interfaces", "formula": "Ga120Sr22Ti22H18N120O75", "method": "Quenched from the melt with the learned potential PET-MAD, and partly relaxed in r²SCAN with the channel's inner planes held. The barriers use this stack's line-up, HSE06 edges for the channel, and dielectric-dependent PBE0 edges for the vibrating glass. The channel is two mirrored halves, whose backs are capped with hydrogen and face each other across a gap.", "check_against_measurements": {"summary": "Barriers for holes were compared with 18 photoemission values from three groups, mostly of simple oxides on GaN. A change of insulator within one group's values was 0.63 eV off, against 1.03 eV for predicting no change, but among the metal oxides alone it was hardly better than predicting no change. Barriers for electrons failed the same check (1.6 eV off, no better than no change), and oxynitrides, the interface's own dipole and the other properties are unchecked.", "properties": {"barrier for holes": {"bar": "missed, with an error in a change of 0.63 eV, where 0.5 was allowed and predicting no change gives 1.03", "least_change_taken_as_resolved": "0.65 eV"}}, "failed": {"barrier for electrons": "an error in a change of 1.63 eV, against a bar of 0.50 and 1.60 for predicting no change"}}, "known_limit": "Against 12 measured cases on GaN and SiC, ten of this method's conduction edges were within about 0.8 eV, as often high as low. MgO's was about 3 eV too low, and that of an oxide of Al and Ti 1.5 eV too high. So a change in the barrier for electrons between insulators was no better than predicting none.", "caveats": ["By our own rule, a cell is partly crystallised if its cations' strongest Bragg peak is over half a perfect crystal's. Glassy ones have 0.15 to 0.4 of it, and some lie between.", "The hybrid's gaps of these glasses can miss those of real films by about 2 eV either way. Silica's is 9.9 eV against a measured 8.9 (Afanas'ev and Stesmans, 2000), and MgO's barriers on GaN are 2.3 eV for holes and 0.1 for electrons, against a measured 1.2 and 2.8 (Supardan and colleagues, 2019)."], "against_photoemission": "This very pair wasn't compared. In the check's TiO₂ on GaN, the insulator's conduction edge over the channel's valence edge is 0.53 eV above one group's measured value, and the barrier for holes is 0.34 eV above one group's measured value. This design may miss by another amount.", "quench_ps": 13.8, "partly_crystallised": false, "strongest_bragg_peak_of_the_cations": 0.258, "barriers_ev": {"electrons": 2.224, "holes": 0.368}, "r2scan_gap_at_one_k_point_ev": 1.493, "largest_force_left_ev_angstrom": 0.3, "structure_from_learned_potential": {"lattice_angstrom": [[9.567, 5.524, 0.0], [-9.567, 5.524, 0.0], [0.0, 0.0, 49.559]], "sites_fractional": [["Ga", 0.0045, 0.5003, 0.5658], ["Ga", 0.1422, 0.8188, 0.567], ["Ga", 0.9972, 0.0057, 0.566], ["Ga", 0.1694, 0.3372, 0.5685], ["Ga", 0.3336, 0.6689, 0.5657], ["Ga", 0.3317, 0.1681, 0.5662], ["Ga", 0.5052, 0.5041, 0.5661], ["Ga", 0.6716, 0.8323, 0.5666], ["Ga", 0.4976, 0.9994, 0.5594], ["Ga", 0.6678, 0.3357, 0.5652], ["Ga", 0.8564, 0.6779, 0.5672], ["Ga", 0.83, 0.1653, 0.5643], ["N", 0.1679, 0.6692, 0.5527], ["N", 0.324, 0.9927, 0.5559], ["N", 0.1675, 0.1712, 0.5541], ["N", 0.3372, 0.5031, 0.5536], ["N", 0.5033, 0.834, 0.5536], ["N", 0.4997, 0.3335, 0.5529], ["N", 0.6774, 0.6679, 0.5545], ["N", 0.83, 0.0002, 0.5521], ["N", 0.6635, 0.1679, 0.552], ["N", 0.8367, 0.5011, 0.5538], ["N", 0.0012, 0.848, 0.5504], ["N", 0.0002, 0.3299, 0.5531], ["Ga", 0.1667, 0.6671, 0.5136], ["Ga", 0.3295, 0.9987, 0.5137], ["Ga", 0.1659, 0.1674, 0.5143], ["Ga", 0.3333, 0.4993, 0.5141], ["Ga", 0.5007, 0.8314, 0.5132], ["Ga", 0.5, 0.3337, 0.5137], ["Ga", 0.6689, 0.6668, 0.5144], ["Ga", 0.8334, 0.9995, 0.5134], ["Ga", 0.6681, 0.1685, 0.5124], ["Ga", 0.8343, 0.5009, 0.514], ["Ga", 0.9996, 0.8351, 0.5126], ["Ga", 0.001, 0.3331, 0.5139], ["N", 0.0, 0.5, 0.5008], ["N", 0.1667, 0.8333, 0.5008], ["N", 0.0, 0.0, 0.5008], ["N", 0.1667, 0.3333, 0.5008], ["N", 0.3333, 0.6667, 0.5008], ["N", 0.3333, 0.1667, 0.5008], ["N", 0.5, 0.5, 0.5008], ["N", 0.6667, 0.8333, 0.5008], ["N", 0.5, 0.0, 0.5008], ["N", 0.6667, 0.3333, 0.5008], ["N", 0.8333, 0.6667, 0.5008], ["N", 0.8333, 0.1667, 0.5008], ["Ga", 0.0, 0.5, 0.4613], ["Ga", 0.1667, 0.8333, 0.4613], ["Ga", 0.0, 0.0, 0.4613], ["Ga", 0.1667, 0.3333, 0.4613], ["Ga", 0.3333, 0.6667, 0.4613], ["Ga", 0.3333, 0.1667, 0.4613], ["Ga", 0.5, 0.5, 0.4613], ["Ga", 0.6667, 0.8333, 0.4613], ["Ga", 0.5, 0.0, 0.4613], ["Ga", 0.6667, 0.3333, 0.4613], ["Ga", 0.8333, 0.6667, 0.4613], ["Ga", 0.8333, 0.1667, 0.4613], ["N", 0.1667, 0.6667, 0.4484], ["N", 0.3333, 1.0, 0.4484], ["N", 0.1667, 0.1667, 0.4484], ["N", 0.3333, 0.5, 0.4484], ["N", 0.5, 0.8333, 0.4484], ["N", 0.5, 0.3333, 0.4484], ["N", 0.6667, 0.6667, 0.4484], ["N", 0.8333, 1.0, 0.4484], ["N", 0.6667, 0.1667, 0.4484], ["N", 0.8333, 0.5, 0.4484], ["N", 0.0, 0.8333, 0.4484], ["N", 1.0, 0.3333, 0.4484], ["Ga", 0.1667, 0.6667, 0.4089], ["Ga", 0.3333, 1.0, 0.4089], ["Ga", 0.1667, 0.1667, 0.4089], ["Ga", 0.3333, 0.5, 0.4089], ["Ga", 0.5, 0.8333, 0.4089], ["Ga", 0.5, 0.3333, 0.4089], ["Ga", 0.6667, 0.6667, 0.4089], ["Ga", 0.8333, 1.0, 0.4089], ["Ga", 0.6667, 0.1667, 0.4089], ["Ga", 0.8333, 0.5, 0.4089], ["Ga", 0.0, 0.8333, 0.4089], ["Ga", 1.0, 0.3333, 0.4089], ["N", 0.0, 0.5, 0.396], ["N", 0.1667, 0.8333, 0.396], ["N", 0.0, 0.0, 0.396], ["N", 0.1667, 0.3333, 0.396], ["N", 0.3333, 0.6667, 0.396], ["N", 0.3333, 0.1667, 0.396], ["N", 0.5, 0.5, 0.396], ["N", 0.6667, 0.8333, 0.396], ["N", 0.5, 0.0, 0.396], ["N", 0.6667, 0.3333, 0.396], ["N", 0.8333, 0.6667, 0.396], ["N", 0.8333, 0.1667, 0.396], ["Ga", 0.0, 0.5, 0.3565], ["Ga", 0.1667, 0.8333, 0.3565], ["Ga", 0.0, 0.0, 0.3565], ["Ga", 0.1667, 0.3333, 0.3565], ["Ga", 0.3333, 0.6667, 0.3565], ["Ga", 0.3333, 0.1667, 0.3565], ["Ga", 0.5, 0.5, 0.3565], ["Ga", 0.6667, 0.8333, 0.3565], ["Ga", 0.5, 0.0, 0.3565], ["Ga", 0.6667, 0.3333, 0.3565], ["Ga", 0.8333, 0.6667, 0.3565], ["Ga", 0.8333, 0.1667, 0.3565], ["N", 0.1667, 0.6667, 0.3436], ["N", 0.3333, 1.0, 0.3436], ["N", 0.1667, 0.1667, 0.3436], ["N", 0.3333, 0.5, 0.3436], ["N", 0.5, 0.8333, 0.3436], ["N", 0.5, 0.3333, 0.3436], ["N", 0.6667, 0.6667, 0.3436], ["N", 0.8333, 1.0, 0.3436], ["N", 0.6667, 0.1667, 0.3436], ["N", 0.8333, 0.5, 0.3436], ["N", 0.0, 0.8333, 0.3436], ["N", 1.0, 0.3333, 0.3436], ["H", 0.3333, 1.0, 0.323], ["H", 0.1667, 0.1667, 0.323], ["H", 0.3333, 0.5, 0.323], ["H", 0.5, 0.8333, 0.323], ["H", 0.6667, 0.6667, 0.323], ["H", 0.6667, 0.1667, 0.323], ["H", 0.8333, 0.5, 0.323], ["H", 0.0, 0.8333, 0.323], ["H", 1.0, 0.3333, 0.323], ["Ga", 0.9911, 0.4936, 0.9986], ["Ga", 0.1636, 0.8314, 0.0009], ["Ga", 0.9996, 0.0003, 0.9987], ["Ga", 0.1664, 0.3351, 0.0002], ["Ga", 0.3346, 0.6629, 0.9972], ["Ga", 0.3298, 0.1684, 0.0015], ["Ga", 0.5025, 0.5047, 0.9997], ["Ga", 0.6665, 0.8383, 0.0004], ["Ga", 0.4929, 0.9972, 0.9995], ["Ga", 0.6663, 0.334, 0.0072], ["Ga", 0.8342, 0.6685, 0.0008], ["Ga", 0.8349, 0.1674, 0.999], ["N", 0.1637, 0.6627, 0.0115], ["N", 0.3307, 0.0004, 0.0136], ["N", 0.1641, 0.1672, 0.0134], ["N", 0.3345, 0.498, 0.0129], ["N", 0.4973, 0.834, 0.0123], ["N", 0.4994, 0.3356, 0.013], ["N", 0.6671, 0.6705, 0.0133], ["N", 0.8337, 0.0018, 0.013], ["N", 0.6649, 0.1645, 0.0119], ["N", 0.8305, 0.5019, 0.0144], ["N", 0.9993, 0.835, 0.013], ["N", 0.998, 0.3327, 0.0131], ["Ga", 0.1669, 0.6658, 0.0514], ["Ga", 0.333, 0.9997, 0.0526], ["Ga", 0.1654, 0.1666, 0.0524], ["Ga", 0.3332, 0.5, 0.0521], ["Ga", 0.4991, 0.8325, 0.0519], ["Ga", 0.4983, 0.3341, 0.0532], ["Ga", 0.6668, 0.6674, 0.0524], ["Ga", 0.8339, 0.0001, 0.0521], ["Ga", 0.6668, 0.1641, 0.0528], ["Ga", 0.8354, 0.5022, 0.0535], ["Ga", 0.0003, 0.8344, 0.0524], ["Ga", 1.0, 0.3334, 0.0521], ["N", 0.0, 0.5, 0.0653], ["N", 0.1667, 0.8333, 0.0653], ["N", 0.0, 0.0, 0.0653], ["N", 0.1667, 0.3333, 0.0653], ["N", 0.3333, 0.6667, 0.0653], ["N", 0.3333, 0.1667, 0.0653], ["N", 0.5, 0.5, 0.0653], ["N", 0.6667, 0.8333, 0.0653], ["N", 0.5, 0.0, 0.0653], ["N", 0.6667, 0.3333, 0.0653], ["N", 0.8333, 0.6667, 0.0653], ["N", 0.8333, 0.1667, 0.0653], ["Ga", 0.0, 0.5, 0.1048], ["Ga", 0.1667, 0.8333, 0.1048], ["Ga", 0.0, 0.0, 0.1048], ["Ga", 0.1667, 0.3333, 0.1048], ["Ga", 0.3333, 0.6667, 0.1048], ["Ga", 0.3333, 0.1667, 0.1048], ["Ga", 0.5, 0.5, 0.1048], ["Ga", 0.6667, 0.8333, 0.1048], ["Ga", 0.5, 0.0, 0.1048], ["Ga", 0.6667, 0.3333, 0.1048], ["Ga", 0.8333, 0.6667, 0.1048], ["Ga", 0.8333, 0.1667, 0.1048], ["N", 0.1667, 0.6667, 0.1177], ["N", 0.3333, 1.0, 0.1177], ["N", 0.1667, 0.1667, 0.1177], ["N", 0.3333, 0.5, 0.1177], ["N", 0.5, 0.8333, 0.1177], ["N", 0.5, 0.3333, 0.1177], ["N", 0.6667, 0.6667, 0.1177], ["N", 0.8333, 1.0, 0.1177], ["N", 0.6667, 0.1667, 0.1177], ["N", 0.8333, 0.5, 0.1177], ["N", 0.0, 0.8333, 0.1177], ["N", 1.0, 0.3333, 0.1177], ["Ga", 0.1667, 0.6667, 0.1572], ["Ga", 0.3333, 1.0, 0.1572], ["Ga", 0.1667, 0.1667, 0.1572], ["Ga", 0.3333, 0.5, 0.1572], ["Ga", 0.5, 0.8333, 0.1572], ["Ga", 0.5, 0.3333, 0.1572], ["Ga", 0.6667, 0.6667, 0.1572], ["Ga", 0.8333, 1.0, 0.1572], ["Ga", 0.6667, 0.1667, 0.1572], ["Ga", 0.8333, 0.5, 0.1572], ["Ga", 0.0, 0.8333, 0.1572], ["Ga", 1.0, 0.3333, 0.1572], ["N", 0.0, 0.5, 0.1701], ["N", 0.1667, 0.8333, 0.1701], ["N", 0.0, 0.0, 0.1701], ["N", 0.1667, 0.3333, 0.1701], ["N", 0.3333, 0.6667, 0.1701], ["N", 0.3333, 0.1667, 0.1701], ["N", 0.5, 0.5, 0.1701], ["N", 0.6667, 0.8333, 0.1701], ["N", 0.5, 0.0, 0.1701], ["N", 0.6667, 0.3333, 0.1701], ["N", 0.8333, 0.6667, 0.1701], ["N", 0.8333, 0.1667, 0.1701], ["Ga", 0.0, 0.5, 0.2096], ["Ga", 0.1667, 0.8333, 0.2096], ["Ga", 0.0, 0.0, 0.2096], ["Ga", 0.1667, 0.3333, 0.2096], ["Ga", 0.3333, 0.6667, 0.2096], ["Ga", 0.3333, 0.1667, 0.2096], ["Ga", 0.5, 0.5, 0.2096], ["Ga", 0.6667, 0.8333, 0.2096], ["Ga", 0.5, 0.0, 0.2096], ["Ga", 0.6667, 0.3333, 0.2096], ["Ga", 0.8333, 0.6667, 0.2096], ["Ga", 0.8333, 0.1667, 0.2096], ["N", 0.1667, 0.6667, 0.2225], ["N", 0.3333, 1.0, 0.2225], ["N", 0.1667, 0.1667, 0.2225], ["N", 0.3333, 0.5, 0.2225], ["N", 0.5, 0.8333, 0.2225], ["N", 0.5, 0.3333, 0.2225], ["N", 0.6667, 0.6667, 0.2225], ["N", 0.8333, 1.0, 0.2225], ["N", 0.6667, 0.1667, 0.2225], ["N", 0.8333, 0.5, 0.2225], ["N", 0.0, 0.8333, 0.2225], ["N", 1.0, 0.3333, 0.2225], ["H", 0.3333, 1.0, 0.2431], ["H", 0.1667, 0.1667, 0.2431], ["H", 0.3333, 0.5, 0.2431], ["H", 0.5, 0.8333, 0.2431], ["H", 0.6667, 0.6667, 0.2431], ["H", 0.6667, 0.1667, 0.2431], ["H", 0.8333, 0.5, 0.2431], ["H", 0.0, 0.8333, 0.2431], ["H", 1.0, 0.3333, 0.2431], ["O", 0.2985, 0.5925, 0.7562], ["Sr", 0.2203, 0.7509, 0.7375], ["Ti", 0.4118, 0.737, 0.8769], ["O", 0.3321, 0.6704, 0.6029], ["O", 0.4195, 0.9606, 0.758], ["O", 0.9287, 0.9135, 0.6627], ["O", 0.1129, 0.8811, 0.7125], ["O", 0.1166, 0.4558, 0.8024], ["O", 0.0054, 0.0219, 0.9617], ["O", 0.5845, 0.5343, 0.6937], ["O", 0.6843, 0.2542, 0.6692], ["Ti", 0.637, 0.4953, 0.7259], ["O", 0.5794, 0.2217, 0.7663], ["Ti", 0.1357, 0.4412, 0.7638], ["O", 0.3125, 0.5352, 0.6537], ["O", 0.6685, 0.4471, 0.816], ["O", 0.9545, 0.2673, 0.8359], ["O", 0.4735, 0.3448, 0.7355], ["O", 0.3261, 0.41, 0.8132], ["Ti", 0.3877, 0.0077, 0.8431], ["Sr", 0.1611, 0.1553, 0.6387], ["O", 0.4146, 0.1122, 0.81], ["O", 0.4725, 0.1785, 0.8624], ["O", 0.1919, 0.3612, 0.6058], ["Sr", 0.1446, 0.6353, 0.9412], ["Ti", 0.5184, 0.0445, 0.7898], ["O", 0.3276, 0.7721, 0.6893], ["Ti", 0.8007, 0.5876, 0.8343], ["O", 0.2806, 0.6152, 0.8996], ["Ti", 0.6619, 0.4055, 0.6737], ["O", 0.3346, 0.1686, 0.9644], ["O", 0.5138, 0.6705, 0.8567], ["O", 0.397, 0.8956, 0.8734], ["Ti", 0.4274, 0.128, 0.7429], ["O", 0.9184, 0.9156, 0.7721], ["O", 0.0372, 0.4819, 0.601], ["Sr", 0.5701, 0.6575, 0.6439], ["Ti", 0.3156, 0.0128, 0.9501], ["O", 0.3362, 0.638, 0.9617], ["O", 0.0986, 0.5735, 0.6486], ["O", 0.1319, 0.4803, 0.7027], ["O", 0.7003, 0.102, 0.7937], ["O", 0.2412, 0.9716, 0.6566], ["O", 0.8305, 0.901, 0.8678], ["Sr", 0.0117, 0.7528, 0.6448], ["O", 0.1524, 0.324, 0.9627], ["O", 0.4603, 0.9178, 0.8195], ["O", 0.2716, 0.1044, 0.7576], ["O", 0.2429, 0.6538, 0.8456], ["Ti", 0.2207, 0.6001, 0.6763], ["O", 0.8387, 0.1556, 0.9617], ["Sr", 0.3035, 0.3901, 0.7105], ["O", 0.2026, 0.9424, 0.847], ["Ti", 0.0016, 0.1706, 0.9476], ["Ti", 0.6865, 0.6908, 0.9501], ["O", 0.0005, 0.7283, 0.5945], ["O", 0.9821, 0.5552, 0.9033], ["O", 0.7842, 0.1301, 0.6007], ["Ti", 0.1161, 0.608, 0.8191], ["O", 0.6177, 0.2161, 0.9152], ["O", 0.6742, 0.8386, 0.9628], ["Sr", 0.0324, 0.05, 0.7336], ["Ti", 0.2306, 0.0187, 0.6912], ["Sr", 0.4565, 0.3381, 0.786], ["O", 0.746, 0.4368, 0.7099], ["Ti", 0.6827, 0.7492, 0.8797], ["O", 0.7162, 0.6045, 0.864], ["O", 0.8274, 0.6712, 0.9636], ["O", 0.7001, 0.6092, 0.7559], ["O", 0.8573, 0.0782, 0.7064], ["O", 0.1878, 0.1585, 0.6906], ["O", 0.4896, 0.3395, 0.652], ["O", 0.5249, 0.4988, 0.6034], ["O", 0.6559, 0.7787, 0.7977], ["O", 0.7835, 0.5269, 0.6512], ["Sr", 0.1357, 0.7567, 0.8794], ["O", 0.4369, 0.3331, 0.9026], ["Sr", 0.4924, 0.9982, 0.6683], ["Ti", 0.5089, 0.3362, 0.6164], ["O", 0.1613, 0.7348, 0.7943], ["Sr", 0.8174, 0.0117, 0.8215], ["Sr", 0.8231, 0.3446, 0.7966], ["O", 0.5374, 0.5241, 0.9627], ["Sr", 0.0276, 0.3898, 0.88], ["O", 0.0819, 0.1191, 0.8227], ["Sr", 0.8516, 0.3401, 0.6324], ["Sr", 0.458, 0.414, 0.8547], ["Ti", 0.1384, 0.3021, 0.8276], ["Sr", 0.3452, 0.4627, 0.9314], ["O", 0.347, 0.1888, 0.6034], ["O", 0.6839, 0.9284, 0.6529], ["O", 0.0101, 0.1886, 0.9117], ["Ti", 0.4614, 0.1871, 0.8993], ["O", 0.9743, 0.0182, 0.603], ["Ti", 0.8516, 0.0146, 0.673], ["O", 0.5758, 0.8196, 0.8979], ["O", 0.4691, 0.0012, 0.9622], ["O", 0.6845, 0.8339, 0.6037], ["Ti", 0.1989, 0.5217, 0.6204], ["Sr", 0.0864, 0.0792, 0.8749], ["Sr", 0.136, 0.9546, 0.799], ["O", 0.1267, 0.2922, 0.7476], ["O", 0.9488, 0.5517, 0.8378], ["Sr", 0.4144, 0.6725, 0.8054], ["O", 0.2975, 0.0209, 0.9133], ["O", 0.4123, 0.0846, 0.706], ["Ti", 0.7815, 0.7508, 0.7821], ["O", 0.6953, 0.6731, 0.9144], ["O", 0.9297, 0.1545, 0.647], ["O", 0.655, 0.32, 0.6025], ["O", 0.1728, 0.851, 0.9633], ["O", 0.9801, 0.448, 0.7554], ["Sr", 0.6411, 0.0099, 0.9307], ["Ti", 0.8144, 0.0061, 0.6188], ["Sr", 0.8849, 0.3148, 0.7146], ["O", 0.942, 0.4731, 0.9638], ["O", 0.1993, 0.3235, 0.8624], ["O", 0.8815, 0.7384, 0.812], ["Sr", 0.7815, 0.4668, 0.9292]]}, "structure_after_r2scan": {"lattice_angstrom": [[9.567, 5.524, 0.0], [-9.567, 5.524, 0.0], [0.0, 0.0, 49.559]], "sites_fractional": [["Ga", 0.0039, 0.4987, 0.5663], ["Ga", 0.1414, 0.8165, 0.5673], ["Ga", 0.9982, 0.004, 0.5659], ["Ga", 0.1692, 0.336, 0.5684], ["Ga", 0.333, 0.6673, 0.5658], ["Ga", 0.3323, 0.1671, 0.5661], ["Ga", 0.5055, 0.5022, 0.5673], ["Ga", 0.6716, 0.8307, 0.5668], ["Ga", 0.4983, 0.9982, 0.5601], ["Ga", 0.6677, 0.3333, 0.5652], ["Ga", 0.8551, 0.6759, 0.5673], ["Ga", 0.8313, 0.1643, 0.5643], ["N", 0.1671, 0.6674, 0.5527], ["N", 0.3246, 0.9914, 0.5557], ["N", 0.168, 0.1702, 0.5539], ["N", 0.3382, 0.5022, 0.5539], ["N", 0.5033, 0.8326, 0.5536], ["N", 0.5004, 0.3329, 0.5529], ["N", 0.6764, 0.6657, 0.5546], ["N", 0.8307, 0.9987, 0.5521], ["N", 0.6643, 0.1659, 0.552], ["N", 0.8364, 0.4995, 0.5538], ["N", 0.001, 0.8456, 0.5504], ["N", 0.0008, 0.3292, 0.5529], ["Ga", 0.1665, 0.6668, 0.5138], ["Ga", 0.3294, 0.9984, 0.5141], ["Ga", 0.1659, 0.1674, 0.5144], ["Ga", 0.3337, 0.4992, 0.5144], ["Ga", 0.5007, 0.8314, 0.5134], ["Ga", 0.5001, 0.334, 0.5139], ["Ga", 0.6687, 0.6662, 0.5147], ["Ga", 0.8334, 0.9994, 0.5135], ["Ga", 0.668, 0.1682, 0.5126], ["Ga", 0.8343, 0.5007, 0.5142], ["Ga", 0.9997, 0.835, 0.5127], ["Ga", 0.0012, 0.3331, 0.514], ["N", 0.0, 0.5, 0.5008], ["N", 0.1667, 0.8333, 0.5008], ["N", 0.0, 0.0, 0.5008], ["N", 0.1667, 0.3333, 0.5008], ["N", 0.3333, 0.6667, 0.5008], ["N", 0.3333, 0.1667, 0.5008], ["N", 0.5, 0.5, 0.5008], ["N", 0.6667, 0.8333, 0.5008], ["N", 0.5, 0.0, 0.5008], ["N", 0.6667, 0.3333, 0.5008], ["N", 0.8333, 0.6667, 0.5008], ["N", 0.8333, 0.1667, 0.5008], ["Ga", 0.0, 0.5, 0.4613], ["Ga", 0.1667, 0.8333, 0.4613], ["Ga", 0.0, 0.0, 0.4613], ["Ga", 0.1667, 0.3333, 0.4613], ["Ga", 0.3333, 0.6667, 0.4613], ["Ga", 0.3333, 0.1667, 0.4613], ["Ga", 0.5, 0.5, 0.4613], ["Ga", 0.6667, 0.8333, 0.4613], ["Ga", 0.5, 0.0, 0.4613], ["Ga", 0.6667, 0.3333, 0.4613], ["Ga", 0.8333, 0.6667, 0.4613], ["Ga", 0.8333, 0.1667, 0.4613], ["N", 0.1667, 0.6667, 0.4484], ["N", 0.3333, 1.0, 0.4484], ["N", 0.1667, 0.1667, 0.4484], ["N", 0.3333, 0.5, 0.4484], ["N", 0.5, 0.8333, 0.4484], ["N", 0.5, 0.3333, 0.4484], ["N", 0.6667, 0.6667, 0.4484], ["N", 0.8333, 1.0, 0.4484], ["N", 0.6667, 0.1667, 0.4484], ["N", 0.8333, 0.5, 0.4484], ["N", 0.0, 0.8333, 0.4484], ["N", 1.0, 0.3333, 0.4484], ["Ga", 0.1667, 0.6667, 0.4089], ["Ga", 0.3333, 1.0, 0.4089], ["Ga", 0.1667, 0.1667, 0.4089], ["Ga", 0.3333, 0.5, 0.4089], ["Ga", 0.5, 0.8333, 0.4089], ["Ga", 0.5, 0.3333, 0.4089], ["Ga", 0.6667, 0.6667, 0.4089], ["Ga", 0.8333, 1.0, 0.4089], ["Ga", 0.6667, 0.1667, 0.4089], ["Ga", 0.8333, 0.5, 0.4089], ["Ga", 0.0, 0.8333, 0.4089], ["Ga", 1.0, 0.3333, 0.4089], ["N", 0.0, 0.5, 0.396], ["N", 0.1667, 0.8333, 0.396], ["N", 0.0, 0.0, 0.396], ["N", 0.1667, 0.3333, 0.396], ["N", 0.3333, 0.6667, 0.396], ["N", 0.3333, 0.1667, 0.396], ["N", 0.5, 0.5, 0.396], ["N", 0.6667, 0.8333, 0.396], ["N", 0.5, 0.0, 0.396], ["N", 0.6667, 0.3333, 0.396], ["N", 0.8333, 0.6667, 0.396], ["N", 0.8333, 0.1667, 0.396], ["Ga", 0.0, 0.5, 0.3565], ["Ga", 0.1667, 0.8333, 0.3565], ["Ga", 0.0, 0.0, 0.3565], ["Ga", 0.1667, 0.3333, 0.3565], ["Ga", 0.3333, 0.6667, 0.3565], ["Ga", 0.3333, 0.1667, 0.3565], ["Ga", 0.5, 0.5, 0.3565], ["Ga", 0.6667, 0.8333, 0.3565], ["Ga", 0.5, 0.0, 0.3565], ["Ga", 0.6667, 0.3333, 0.3565], ["Ga", 0.8333, 0.6667, 0.3565], ["Ga", 0.8333, 0.1667, 0.3565], ["N", 0.1667, 0.6667, 0.3436], ["N", 0.3333, 1.0, 0.3436], ["N", 0.1667, 0.1667, 0.3436], ["N", 0.3333, 0.5, 0.3436], ["N", 0.5, 0.8333, 0.3436], ["N", 0.5, 0.3333, 0.3436], ["N", 0.6667, 0.6667, 0.3436], ["N", 0.8333, 1.0, 0.3436], ["N", 0.6667, 0.1667, 0.3436], ["N", 0.8333, 0.5, 0.3436], ["N", 0.0, 0.8333, 0.3436], ["N", 1.0, 0.3333, 0.3436], ["H", 0.3333, 1.0, 0.323], ["H", 0.1667, 0.1667, 0.323], ["H", 0.3333, 0.5, 0.323], ["H", 0.5, 0.8333, 0.323], ["H", 0.6667, 0.6667, 0.323], ["H", 0.6667, 0.1667, 0.323], ["H", 0.8333, 0.5, 0.323], ["H", 0.0, 0.8333, 0.323], ["H", 1.0, 0.3333, 0.323], ["Ga", 0.9954, 0.4953, 0.9982], ["Ga", 0.1664, 0.8314, 0.0007], ["Ga", 0.0008, 0.9987, 0.9998], ["Ga", 0.1671, 0.3338, 0.9997], ["Ga", 0.3351, 0.6617, 0.9968], ["Ga", 0.3318, 0.1689, 0.0017], ["Ga", 0.5049, 0.5048, 0.9997], ["Ga", 0.6686, 0.8372, 0.0002], ["Ga", 0.497, 0.9976, 1.0], ["Ga", 0.6685, 0.3342, 0.0069], ["Ga", 0.8363, 0.6683, 0.0003], ["Ga", 0.8365, 0.167, 0.9994], ["N", 0.1666, 0.6633, 0.0118], ["N", 0.3335, 0.001, 0.0136], ["N", 0.1656, 0.1668, 0.0136], ["N", 0.3358, 0.4968, 0.0127], ["N", 0.4991, 0.8327, 0.0122], ["N", 0.5017, 0.3361, 0.0133], ["N", 0.6697, 0.6702, 0.0133], ["N", 0.8346, 0.0009, 0.0133], ["N", 0.6675, 0.1652, 0.0124], ["N", 0.8332, 0.502, 0.014], ["N", 0.0013, 0.8334, 0.0131], ["N", 0.0002, 0.333, 0.0129], ["Ga", 0.1672, 0.6658, 0.0513], ["Ga", 0.3331, 0.9996, 0.0525], ["Ga", 0.1657, 0.1669, 0.0524], ["Ga", 0.3332, 0.4997, 0.0518], ["Ga", 0.4992, 0.8321, 0.0517], ["Ga", 0.4987, 0.3343, 0.0531], ["Ga", 0.6672, 0.6675, 0.0522], ["Ga", 0.8336, 0.9998, 0.0522], ["Ga", 0.667, 0.1644, 0.0528], ["Ga", 0.8357, 0.5025, 0.0532], ["Ga", 0.0005, 0.8339, 0.0523], ["Ga", 0.0004, 0.3336, 0.0519], ["N", 0.0, 0.5, 0.0653], ["N", 0.1667, 0.8333, 0.0653], ["N", 0.0, 0.0, 0.0653], ["N", 0.1667, 0.3333, 0.0653], ["N", 0.3333, 0.6667, 0.0653], ["N", 0.3333, 0.1667, 0.0653], ["N", 0.5, 0.5, 0.0653], ["N", 0.6667, 0.8333, 0.0653], ["N", 0.5, 0.0, 0.0653], ["N", 0.6667, 0.3333, 0.0653], ["N", 0.8333, 0.6667, 0.0653], ["N", 0.8333, 0.1667, 0.0653], ["Ga", 0.0, 0.5, 0.1048], ["Ga", 0.1667, 0.8333, 0.1048], ["Ga", 0.0, 0.0, 0.1048], ["Ga", 0.1667, 0.3333, 0.1048], ["Ga", 0.3333, 0.6667, 0.1048], ["Ga", 0.3333, 0.1667, 0.1048], ["Ga", 0.5, 0.5, 0.1048], ["Ga", 0.6667, 0.8333, 0.1048], ["Ga", 0.5, 0.0, 0.1048], ["Ga", 0.6667, 0.3333, 0.1048], ["Ga", 0.8333, 0.6667, 0.1048], ["Ga", 0.8333, 0.1667, 0.1048], ["N", 0.1667, 0.6667, 0.1177], ["N", 0.3333, 1.0, 0.1177], ["N", 0.1667, 0.1667, 0.1177], ["N", 0.3333, 0.5, 0.1177], ["N", 0.5, 0.8333, 0.1177], ["N", 0.5, 0.3333, 0.1177], ["N", 0.6667, 0.6667, 0.1177], ["N", 0.8333, 1.0, 0.1177], ["N", 0.6667, 0.1667, 0.1177], ["N", 0.8333, 0.5, 0.1177], ["N", 0.0, 0.8333, 0.1177], ["N", 1.0, 0.3333, 0.1177], ["Ga", 0.1667, 0.6667, 0.1572], ["Ga", 0.3333, 1.0, 0.1572], ["Ga", 0.1667, 0.1667, 0.1572], ["Ga", 0.3333, 0.5, 0.1572], ["Ga", 0.5, 0.8333, 0.1572], ["Ga", 0.5, 0.3333, 0.1572], ["Ga", 0.6667, 0.6667, 0.1572], ["Ga", 0.8333, 1.0, 0.1572], ["Ga", 0.6667, 0.1667, 0.1572], ["Ga", 0.8333, 0.5, 0.1572], ["Ga", 0.0, 0.8333, 0.1572], ["Ga", 1.0, 0.3333, 0.1572], ["N", 0.0, 0.5, 0.1701], ["N", 0.1667, 0.8333, 0.1701], ["N", 0.0, 0.0, 0.1701], ["N", 0.1667, 0.3333, 0.1701], ["N", 0.3333, 0.6667, 0.1701], ["N", 0.3333, 0.1667, 0.1701], ["N", 0.5, 0.5, 0.1701], ["N", 0.6667, 0.8333, 0.1701], ["N", 0.5, 0.0, 0.1701], ["N", 0.6667, 0.3333, 0.1701], ["N", 0.8333, 0.6667, 0.1701], ["N", 0.8333, 0.1667, 0.1701], ["Ga", 0.0, 0.5, 0.2096], ["Ga", 0.1667, 0.8333, 0.2096], ["Ga", 0.0, 0.0, 0.2096], ["Ga", 0.1667, 0.3333, 0.2096], ["Ga", 0.3333, 0.6667, 0.2096], ["Ga", 0.3333, 0.1667, 0.2096], ["Ga", 0.5, 0.5, 0.2096], ["Ga", 0.6667, 0.8333, 0.2096], ["Ga", 0.5, 0.0, 0.2096], ["Ga", 0.6667, 0.3333, 0.2096], ["Ga", 0.8333, 0.6667, 0.2096], ["Ga", 0.8333, 0.1667, 0.2096], ["N", 0.1667, 0.6667, 0.2225], ["N", 0.3333, 1.0, 0.2225], ["N", 0.1667, 0.1667, 0.2225], ["N", 0.3333, 0.5, 0.2225], ["N", 0.5, 0.8333, 0.2225], ["N", 0.5, 0.3333, 0.2225], ["N", 0.6667, 0.6667, 0.2225], ["N", 0.8333, 1.0, 0.2225], ["N", 0.6667, 0.1667, 0.2225], ["N", 0.8333, 0.5, 0.2225], ["N", 0.0, 0.8333, 0.2225], ["N", 1.0, 0.3333, 0.2225], ["H", 0.3333, 1.0, 0.2431], ["H", 0.1667, 0.1667, 0.2431], ["H", 0.3333, 0.5, 0.2431], ["H", 0.5, 0.8333, 0.2431], ["H", 0.6667, 0.6667, 0.2431], ["H", 0.6667, 0.1667, 0.2431], ["H", 0.8333, 0.5, 0.2431], ["H", 0.0, 0.8333, 0.2431], ["H", 1.0, 0.3333, 0.2431], ["O", 0.27, 0.5524, 0.7575], ["Sr", 0.1859, 0.7018, 0.7372], ["Ti", 0.3862, 0.7051, 0.8777], ["O", 0.326, 0.67, 0.6027], ["O", 0.3855, 0.9167, 0.7606], ["O", 0.8543, 0.8464, 0.6617], ["O", 0.0972, 0.8552, 0.7112], ["O", 0.061, 0.3837, 0.7999], ["O", 0.0019, 0.0092, 0.963], ["O", 0.569, 0.5167, 0.69], ["O", 0.6855, 0.2417, 0.6708], ["Ti", 0.6299, 0.5071, 0.7239], ["O", 0.5378, 0.1882, 0.7647], ["Ti", 0.1042, 0.4008, 0.7625], ["O", 0.3116, 0.5314, 0.6525], ["O", 0.6248, 0.4268, 0.8118], ["O", 0.9554, 0.2407, 0.8436], ["O", 0.4726, 0.3801, 0.739], ["O", 0.3095, 0.3999, 0.8144], ["Ti", 0.356, 0.9782, 0.8452], ["Sr", 0.1694, 0.1554, 0.6385], ["O", 0.3807, 0.0795, 0.8106], ["O", 0.4571, 0.1486, 0.8629], ["O", 0.1901, 0.3576, 0.6055], ["Sr", 0.1516, 0.6401, 0.9385], ["Ti", 0.4888, 0.0161, 0.7929], ["O", 0.3185, 0.7613, 0.6896], ["Ti", 0.7678, 0.5647, 0.8287], ["O", 0.2724, 0.574, 0.9009], ["Ti", 0.6489, 0.3865, 0.6745], ["O", 0.3423, 0.1732, 0.9648], ["O", 0.4904, 0.6472, 0.8564], ["O", 0.3358, 0.8407, 0.8726], ["Ti", 0.3932, 0.071, 0.7436], ["O", 0.9023, 0.9307, 0.7757], ["O", 0.0311, 0.4758, 0.6013], ["Sr", 0.5885, 0.661, 0.6459], ["Ti", 0.3279, 0.0163, 0.9512], ["O", 0.3335, 0.6313, 0.9616], ["O", 0.0924, 0.564, 0.6486], ["O", 0.1272, 0.4692, 0.7018], ["O", 0.674, 0.1026, 0.797], ["O", 0.2195, 0.955, 0.6557], ["O", 0.8034, 0.8892, 0.8646], ["Sr", 0.9937, 0.7342, 0.6454], ["O", 0.1502, 0.3127, 0.9625], ["O", 0.4345, 0.8912, 0.8215], ["O", 0.2435, 0.0731, 0.7561], ["O", 0.1889, 0.5829, 0.8453], ["Ti", 0.2184, 0.5913, 0.6757], ["O", 0.8373, 0.1489, 0.9623], ["Sr", 0.2873, 0.3664, 0.7106], ["O", 0.1725, 0.924, 0.8476], ["Ti", 0.9968, 0.1559, 0.9485], ["Ti", 0.6889, 0.688, 0.949], ["O", 0.9978, 0.7247, 0.5945], ["O", 0.9764, 0.5375, 0.9033], ["O", 0.7928, 0.1314, 0.6006], ["Ti", 0.0701, 0.5388, 0.8174], ["O", 0.6345, 0.2068, 0.9137], ["O", 0.6749, 0.8331, 0.9627], ["Sr", 0.0035, 0.0155, 0.7325], ["Ti", 0.2147, 0.997, 0.6909], ["Sr", 0.3962, 0.293, 0.7846], ["O", 0.7262, 0.4227, 0.7106], ["Ti", 0.6642, 0.7363, 0.8776], ["O", 0.7083, 0.5996, 0.8601], ["O", 0.8293, 0.6695, 0.963], ["O", 0.7274, 0.6593, 0.7464], ["O", 0.8306, 0.0494, 0.7056], ["O", 0.1651, 0.1316, 0.69], ["O", 0.4762, 0.304, 0.6522], ["O", 0.528, 0.4935, 0.6044], ["O", 0.6329, 0.7695, 0.7959], ["O", 0.7647, 0.5038, 0.6502], ["Sr", 0.0731, 0.6998, 0.8699], ["O", 0.4726, 0.3426, 0.9034], ["Sr", 0.4833, 0.9877, 0.668], ["Ti", 0.5113, 0.3291, 0.617], ["O", 0.1336, 0.6802, 0.7952], ["Sr", 0.8095, 0.0141, 0.8192], ["Sr", 0.7682, 0.3373, 0.785], ["O", 0.542, 0.5229, 0.9627], ["Sr", 0.0338, 0.3663, 0.8845], ["O", 0.0765, 0.103, 0.8214], ["Sr", 0.8469, 0.3323, 0.6326], ["Sr", 0.4475, 0.3961, 0.8541], ["Ti", 0.1288, 0.2803, 0.8301], ["Sr", 0.3483, 0.4458, 0.932], ["O", 0.3492, 0.1859, 0.603], ["O", 0.6646, 0.9292, 0.6519], ["O", 0.9922, 0.1561, 0.9127], ["Ti", 0.4775, 0.1861, 0.8994], ["O", 0.9788, 0.0146, 0.6029], ["Ti", 0.8235, 0.985, 0.6725], ["O", 0.5531, 0.8048, 0.8965], ["O", 0.4832, 0.0072, 0.9628], ["O", 0.6868, 0.8304, 0.6035], ["Ti", 0.1973, 0.5183, 0.6202], ["Sr", 0.0584, 0.0498, 0.8734], ["Sr", 0.1102, 0.9229, 0.7989], ["O", 0.0997, 0.2584, 0.7444], ["O", 0.9035, 0.5133, 0.8328], ["Sr", 0.389, 0.6499, 0.8049], ["O", 0.3208, 0.0298, 0.9152], ["O", 0.3973, 0.0684, 0.7058], ["Ti", 0.7646, 0.7565, 0.7789], ["O", 0.6981, 0.6789, 0.9128], ["O", 0.9276, 0.1279, 0.6477], ["O", 0.6542, 0.31, 0.6022], ["O", 0.1827, 0.8522, 0.9635], ["O", 0.9618, 0.4272, 0.7512], ["Sr", 0.6457, 0.0001, 0.9298], ["Ti", 0.8184, 0.0028, 0.6182], ["Sr", 0.8731, 0.2961, 0.7101], ["O", 0.9518, 0.4783, 0.9633], ["O", 0.2016, 0.2925, 0.8645], ["O", 0.8585, 0.7099, 0.8053], ["Sr", 0.7803, 0.4542, 0.9295]]}, "definitions": "The barrier for holes is the channel's valence edge less the insulator's, and that for electrons is the insulator's conduction edge less the channel's. By our own rule, the glass's valence edge passes over one filled level for every 20 anions, which in oxides usually puts it 0.2 to 0.7 eV under the highest, and with nitrogen can put it further. Its conduction edge passes over up to as many empty levels that are spread over fewer than ten atoms.", "run_times": ["r²SCAN and HSE06 on the channel's crystal (4 atoms): 11 s on 16 vCPUs (Intel Xeon).", "melt, quench and vibrations of the glass with PET-MAD, 6 runs (105 atoms): 3,037 to 3,179 s each on 4 vCPUs (AMD EPYC).", "r²SCAN relaxation of the glass in the DFT code, 6 runs (105 atoms): 158 to 1,038 s each on 16 vCPUs (AMD EPYC, Intel Xeon).", "levels of the glass in the DFT code, once with HSE06 and twice with dielectric-dependent PBE0, 6 runs (105 atoms): 430 to 1,844 s each on 16 vCPUs (AMD EPYC, Intel Xeon).", "melt and quench of the insulator on the channel with PET-MAD, 10 runs (287 atoms): 1,172 to 1,411 s each on 16 vCPUs (AMD EPYC).", "r²SCAN relaxation of the stack in the DFT code, 10 runs (377 atoms): 558 to 1,565 s each on 16 vCPUs (Intel Xeon)."]}